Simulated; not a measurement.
{"material": "amorphous B₄₃H₃₀N₂₇ at 2.489 g/cm³", "family": "covalent amorphous films", "design": {"base": "B", "second": "N", "second_percent": 27, "third": "H", "third_percent": 30, "fourth": null, "fourth_percent": 0, "packing": 93}, "nominal_atomic_percent": {"B": 43.0, "H": 30.0, "N": 27.0}, "method": "One cell of this glass, which learned potentials quenched from the melt and DFT then relaxed. One cell's values scatter about the glass's. Springs hindered gas molecules from forming while it was hot, and where there is Si they also hinder any O from bonding to C or H. The density is an input. So fast a quench leaves far more dangling bonds than a real film has, and the composition may really crystallise or unmix. VASP then calculated the cells in r²SCAN+rVV10 at one k-point, without spin. A cell counts as relaxed if no force is over 0.15 eV/Å. A learned potential proposes how the ions follow a strain or a field, and directions in which it slides are pinned. That can leave one cell's modulus a fifth too high. The moduli are Voigt's averages, an upper bound. Neighbours are counted within 0.4 Å of the sum of their covalent radii but not across four-membered rings, and their means are over the atoms other than hydrogen. The mean bond length averages each kind of bond's median, and leaves out bonds to hydrogen. The formation energy is from the elements' crystals and molecules, whose runs had their own cutoff and k-meshes, with no correction. The electrons' responses are plain r²SCAN's. The spectrum is of independent electrons on a finer mesh, with the empty bands raised by HSE06's shift. The index is at 633 nm, from ε∞ in a finite field, with that spectrum's dispersion. A defect's absorption can pull a cell's index below √ε∞.", "check_against_measurements": {"summary": "Against measurements on deposited films, at their measured densities, this method's mean error, and its root-mean-square error in a change, were: Young's modulus 15% high and 31% (9 cases, and 4 with no value); index 31% high and 76% (10 cases, and 7 with no value); dielectric constant κ 4% low and 23% (13 cases, and 1 with no value). Over amorphous materials of all sorts, they were 1% high and 2% for 50 bond lengths, and 1% high and 13% for 53 coordination numbers. The index did no better than predicting no change. No formation energy or thermal conductivity was compared.", "properties": {"Young's modulus": {"bar": "missed, with an error in a change of 31%, against a bar of 22% and 143% for predicting no change", "least_change_taken_as_resolved": "37%"}, "dielectric constant κ": {"bar": "missed, with an error in a change of 23%, against a bar of 15% and 40% for predicting no change", "least_change_taken_as_resolved": "27%"}, "mean bond length": {"bar": "missed, with an error in a change of 2.7% among films, against a bar of 2% and 22% for predicting no change", "least_change_taken_as_resolved": "4%"}, "mean coordination number": {"bar": "missed, with an error in a change of 13% (15% among films), against a bar of 10% and 69% for predicting no change", "least_change_taken_as_resolved": "17%"}}, "failed": {"refractive index": "an error in a change of 76%, against a bar of 3.5% and 18% for predicting no change"}}, "atoms_in_the_cell": {"B": 54, "H": 38, "N": 34}, "density_g_per_cm3": 2.489, "youngs_modulus_gpa": 336.509, "mean_coordination": 4.182, "mean_bond_length_angstrom": 1.606, "formation_energy_ev_per_atom": -0.427, "pressure_gpa": 14.414, "static_dielectric_constant": 8.137, "refractive_index": 2.381, "bulk_modulus_gpa": 198.105, "shear_modulus_gpa": 138.266, "electronic_dielectric_constant": 5.157, "hse06_gap_between_levels_at_gamma_ev": 2.513, "failures": [], "structure_from_the_learned_potential": {"cubic_cell_side_angstrom": 9.015, "positions_angstrom": {"B": [[0.174, 8.476, 1.767], [1.999, 1.018, 0.223], [4.488, 4.493, 8.805], [6.258, 4.543, 1.379], [5.349, 5.202, 5.812], [6.707, 6.854, 6.878], [1.868, 6.388, 4.908], [3.827, 3.667, 2.197], [7.098, 0.107, 3.531], [4.463, 3.231, 3.784], [2.325, 6.116, 1.721], [4.36, 0.26, 6.11], [7.99, 7.35, 8.798], [1.206, 3.552, 3.148], [7.45, 4.658, 3.517], [5.595, 6.887, 0.105], [8.077, 2.165, 4.639], [6.31, 0.169, 7.916], [0.613, 5.768, 4.018], [1.167, 2.464, 4.509], [3.082, 2.301, 4.71], [5.915, 3.266, 4.56], [6.631, 6.801, 2.439], [5.863, 2.421, 0.035], [2.978, 4.885, 6.971], [2.115, 4.821, 4.147], [3.435, 8.224, 8.328], [6.845, 4.668, 8.112], [6.66, 2.339, 2.47], [2.29, 8.124, 4.441], [1.972, 1.938, 3.247], [0.369, 2.932, 0.499], [0.856, 7.374, 3.916], [8.522, 0.728, 8.68], [3.624, 2.073, 2.928], [2.478, 7.517, 6.185], [7.11, 2.337, 6.88], [0.73, 5.821, 7.267], [7.871, 6.974, 4.482], [1.837, 7.606, 1.143], [1.896, 3.455, 5.521], [2.334, 2.989, 1.88], [3.417, 3.995, 4.901], [6.589, 0.099, 1.169], [2.424, 4.62, 2.44], [1.222, 8.095, 7.828], [0.731, 6.777, 2.283], [2.281, 0.454, 2.671], [7.924, 0.104, 5.966], [1.407, 3.68, 8.237], [2.401, 5.914, 0.038], [3.8, 8.509, 3.719], [3.769, 4.8, 3.448], [4.558, 2.883, 6.69]], "H": [[4.276, 4.107, 1.16], [8.932, 7.926, 4.471], [3.261, 6.869, 2.047], [8.963, 5.977, 1.9], [4.719, 8.983, 4.943], [5.067, 6.208, 5.236], [7.887, 6.397, 0.452], [0.426, 5.255, 0.262], [1.597, 8.279, 6.636], [2.85, 1.58, 6.698], [0.094, 8.979, 5.965], [5.429, 0.365, 6.789], [8.717, 7.544, 6.786], [8.326, 3.842, 5.862], [3.694, 2.648, 8.595], [4.518, 7.592, 3.554], [0.113, 3.741, 2.763], [0.147, 2.633, 6.405], [5.761, 1.6, 5.535], [7.377, 5.198, 6.112], [4.397, 7.298, 8.889], [9.004, 3.903, 1.043], [4.202, 0.987, 0.005], [6.361, 7.963, 5.308], [4.986, 7.73, 1.878], [0.01, 5.147, 6.617], [4.391, 0.389, 1.831], [0.225, 3.236, 8.196], [4.45, 5.745, 3.412], [7.918, 4.988, 8.436], [1.816, 0.04, 5.042], [5.966, 4.572, 4.819], [8.406, 1.55, 1.546], [4.394, 7.262, 6.627], [8.835, 0.084, 2.719], [0.303, 1.599, 4.483], [1.073, 1.092, 7.302], [7.665, 2.889, 8.731]], "N": [[8.243, 2.832, 6.022], [3.84, 0.588, 2.657], [6.436, 7.59, 8.052], [5.904, 0.88, 0.091], [7.494, 0.804, 4.721], [4.169, 4.33, 6.155], [8.099, 8.601, 0.592], [0.944, 0.546, 8.153], [7.492, 0.824, 7.284], [1.158, 5.153, 8.586], [3.75, 8.04, 6.787], [7.086, 7.632, 3.449], [5.878, 2.527, 5.953], [6.885, 3.123, 8.105], [6.74, 5.332, 2.461], [3.649, 1.637, 6.07], [3.474, 5.284, 8.283], [6.577, 5.387, 6.749], [0.047, 7.182, 7.663], [5.888, 7.595, 1.407], [8.501, 1.836, 0.584], [2.048, 6.108, 6.419], [6.647, 0.893, 2.435], [7.223, 7.634, 5.761], [1.873, 2.598, 0.488], [2.057, 3.653, 6.946], [8.214, 5.494, 4.425], [3.322, 0.586, 8.729], [7.232, 3.108, 3.705], [2.216, 7.452, 8.712], [5.782, 5.249, 0.136], [6.229, 3.112, 1.368], [4.597, 3.015, 8.289], [1.624, 0.027, 1.448]]}}, "structure_relaxed_by_dft": {"cubic_cell_side_angstrom": 9.015, "positions_angstrom": {"B": [[0.16, 8.464, 1.696], [1.985, 1.059, 0.157], [4.509, 4.526, 8.723], [6.258, 4.557, 1.384], [5.315, 5.189, 5.806], [6.696, 6.861, 6.878], [1.891, 6.305, 4.895], [3.83, 3.619, 2.219], [7.166, 0.14, 3.533], [4.475, 3.198, 3.782], [2.419, 6.19, 1.725], [4.377, 0.263, 6.147], [7.957, 7.368, 8.77], [1.191, 3.57, 3.197], [7.463, 4.651, 3.496], [5.582, 6.888, 0.118], [8.236, 2.221, 4.622], [6.288, 0.193, 7.914], [0.586, 5.68, 4.063], [0.925, 2.249, 4.617], [3.167, 2.276, 4.668], [5.928, 3.269, 4.558], [6.666, 6.824, 2.421], [5.855, 2.439, 0.046], [2.958, 4.87, 6.942], [2.104, 4.766, 4.152], [3.404, 8.255, 8.317], [6.84, 4.673, 8.114], [6.664, 2.362, 2.491], [2.388, 7.958, 4.436], [1.912, 1.953, 3.307], [0.372, 2.949, 0.5], [0.91, 7.294, 3.909], [8.513, 0.748, 8.651], [3.582, 1.998, 2.99], [2.531, 7.508, 6.147], [7.096, 2.359, 6.881], [0.731, 5.845, 7.274], [7.841, 6.992, 4.489], [1.782, 7.631, 1.082], [1.848, 3.388, 5.449], [2.279, 3.007, 1.912], [3.396, 3.936, 4.891], [6.577, 0.121, 1.174], [2.429, 4.661, 2.42], [1.199, 8.128, 7.765], [0.759, 6.775, 2.241], [2.203, 0.583, 2.543], [7.896, 0.109, 5.946], [1.414, 3.717, 8.218], [2.447, 5.962, 0.032], [3.733, 8.303, 3.522], [3.768, 4.778, 3.458], [4.545, 2.866, 6.669]], "H": [[4.244, 3.998, 1.171], [8.966, 7.856, 4.483], [3.316, 6.94, 2.206], [0.031, 5.898, 1.894], [4.933, 0.003, 5.106], [4.998, 6.243, 5.326], [7.869, 6.418, 0.43], [0.455, 5.298, 0.286], [1.597, 8.306, 6.546], [2.796, 1.597, 6.627], [0.045, 8.877, 5.992], [5.358, 0.44, 6.953], [8.692, 7.569, 6.756], [8.287, 3.876, 5.91], [3.652, 2.72, 8.575], [4.721, 7.652, 3.572], [0.096, 3.812, 2.826], [0.116, 2.679, 6.462], [5.826, 1.592, 5.518], [7.343, 5.21, 6.105], [4.383, 7.306, 8.915], [9.012, 3.906, 1.078], [4.213, 1.035, 8.904], [6.28, 7.965, 5.328], [5.003, 7.712, 1.911], [9.012, 5.157, 6.66], [4.265, 0.377, 1.721], [0.212, 3.308, 8.205], [4.473, 5.713, 3.491], [7.91, 5.003, 8.446], [1.81, 8.956, 4.837], [5.905, 4.629, 4.799], [8.229, 1.623, 1.479], [4.431, 7.257, 6.717], [8.845, 0.025, 2.691], [1.071, 1.202, 5.264], [1.027, 1.116, 7.222], [7.655, 2.866, 8.726]], "N": [[8.218, 2.871, 6.066], [3.759, 0.497, 2.599], [6.415, 7.596, 8.053], [5.893, 0.899, 0.102], [7.572, 0.825, 4.701], [4.147, 4.308, 6.135], [8.096, 8.612, 0.559], [0.931, 0.582, 8.089], [7.471, 0.837, 7.265], [1.182, 5.2, 8.602], [3.777, 8.033, 6.823], [7.122, 7.651, 3.428], [5.873, 2.527, 5.941], [6.862, 3.142, 8.114], [6.766, 5.354, 2.444], [3.642, 1.623, 6.059], [3.495, 5.321, 8.233], [6.554, 5.396, 6.76], [0.027, 7.195, 7.632], [5.89, 7.602, 1.41], [8.491, 1.867, 0.54], [2.034, 6.109, 6.404], [6.683, 0.917, 2.434], [7.165, 7.642, 5.751], [1.861, 2.612, 0.481], [2.017, 3.657, 6.909], [8.189, 5.503, 4.438], [3.32, 0.594, 8.734], [7.226, 3.139, 3.723], [2.181, 7.493, 8.655], [5.763, 5.257, 0.146], [6.223, 3.128, 1.384], [4.577, 3.037, 8.273], [1.583, 0.065, 1.382]]}}, "run_times": ["melt and quenches on learned NEPs in LAMMPS, and an anneal on PET-MAD-S 1.6, 6 runs (126 to 130 atoms): 7,805 to 8,184 s each on 4 vCPUs (AMD EPYC).", "r²SCAN+rVV10 relaxation in VASP, 6 runs (126 to 130 atoms): 548 to 1,349 s each on 16 vCPUs (AMD EPYC, Intel Xeon).", "r²SCAN response to a field in VASP, 4 runs (126 to 130 atoms): 528 to 612 s each on 16 vCPUs (AMD EPYC).", "r²SCAN+rVV10 force constants in VASP, 4 runs (126 to 130 atoms): 523 to 632 s each on 16 vCPUs (Intel Xeon).", "r²SCAN+rVV10 elastic constants in VASP, 5 runs (126 to 130 atoms): 948 to 1,407 s each on 16 vCPUs (AMD EPYC).", "HSE06 levels in VASP, 4 runs (126 to 130 atoms): 67 to 88 s each on 16 vCPUs (AMD EPYC).", "r²SCAN optical spectrum in VASP, 4 runs (126 to 130 atoms): 243 to 470 s each on 16 vCPUs (AMD EPYC).", "r²SCAN+rVV10 elastic constants in VASP, with no result: 484 s on 16 vCPUs (AMD EPYC)."]}